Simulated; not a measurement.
{"formula": "Cr5Te8", "space_group": "C2/m", "property": "plasma frequency and Fermi velocity", "method": {"name": "r²SCAN+rVV10", "program": "The DFT code and BoltzTraP2 26.3.1", "known_error": "In our tests on 28 metals, its plasma frequencies missed the measured ones by 13% in the median and were mostly too high, most of all in the magnets Fe and FeSn, at 1.7 and 2.6 times the measured."}, "notes": ["BoltzTraP2 interpolated the bands from 185 irreducible k-points. The sums over the Fermi surface are at 300 K, without spin–orbit coupling. The plasma frequency is Drude's, unscreened. All electrons are taken to have one mean free path λ, which isn't calculated. Correlations that make electrons heavier are left out.", "These are the figures of the magnetic order that is given, and can change much with that order.", "The remaining notes are on the crystal's structure and ground state.", "r²SCAN+rVV10 can give a metal moments that are too large, or that the real one lacks, and can choose the wrong order.", "r²SCAN's large moments on Cr made several metals' volumes over 5% too large in our tests."], "structure": {"cell": {"a": 12.231, "b": 7.882, "c": 9.097, "beta": 131.52}, "sites": [["Cr", "2a", 0, 0, 0], ["Cr", "4h", 0, 0.2655, 0.5], ["Cr", "4i", 0.265, 0, 0.0096], ["Te", "4i", 0.0304, 0, 0.3284], ["Te", "4i", 0.4524, 0, 0.6659], ["Te", "8j", 0.2109, 0.2464, 0.1698]], "relaxed_in": "r²SCAN+rVV10", "starting_structure": "a calculated one from the Materials Project"}, "values": {"plasma_frequency_eV": 2.33, "rms_fermi_velocity_1e5_m_per_s": 4.27, "resistivity_times_mean_free_path_1e-16_ohm_m2": 41.7, "lowest_plasma_frequency_eV": 2.23, "highest_plasma_frequency_eV": 2.52, "resistivity_times_mean_free_path_along_best_axis_1e-16_ohm_m2": 34.1, "resistivity_times_mean_free_path_along_worst_axis_1e-16_ohm_m2": 48.0, "spin_polarisation_of_current_percent": 31}, "ground_state": {"method": "r²SCAN+rVV10", "program": "dft", "energy_above_hull_meV_per_atom": 0, "magnetic_order": "ferromagnetic"}, "notes_on_the_results": {"notes": ["The plasma frequency is 2.52 eV at 12° from the normal to the bc plane and 2.23 across that direction, with a root mean square of 2.33.", "The resistivity times λ is 34.1 × 10⁻¹⁶ Ω m² at 11° from the normal to the bc plane, 45.7 at 11° from c and 48.0 along b, with a harmonic mean of 41.7.", "The mean plasma frequency is 1.89 eV for the majority spin and 1.37 eV for the minority spin, which add in squares. In these sums the two spins have 0.22 and 0.07 states per eV and atom, with root-mean-square velocities of 3.96 and 5.11 × 10⁵ m/s. With one relaxation time, the current's spin polarisation is 31%, in favour of the majority spin."]}, "run_times": {"this_property": ["r²SCAN+rVV10 single point with band energies, 3 runs (13 atoms, 256 k-points, spin-polarised): from 33 s (bands at 72 k-points) to 2.2 min (bands at 185 k-points) on 16 vCPUs, summing to 4.8 min.", "BoltzTraP2, band interpolation and Boltzmann transport, 2 runs (13 atoms, 9 bands): 7 s (72 irreducible k-points) and 7 s (185 irreducible k-points) on 4 vCPUs (AMD EPYC).", "Together these used 78 vCPU-minutes."]}}